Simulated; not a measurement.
{"property": "adsorption energy", "adsorbate": "ZrCl4", "adsorbate_name": "zirconium tetrachloride", "adsorbate_formula": "Cl4Zr", "surface": "bare MgO(100)", "series": ["Adsorption of compounds of Zr on bare MgO(100), changing the ligands", "Adsorption of the compounds MCl4 on bare MgO(100), changing the central atom M", "Adsorption of ZrCl4 on bare oxides, changing the oxide"], "definition": "The energy of the slab with one adsorbate, less those of the relaxed clean slab and the free adsorbate, so that a negative one means binding. It has no zero-point, thermal or spin–orbit term.", "method": "Plane-wave PAW DFT, with a dipole correction and Gaussian smearing of 0.01 eV, extrapolated to none. r²SCAN+rVV10 relaxed the slabs at a cutoff of 570 eV with the Γ point. rev-vdW-DF2, RPBE-D3, HSE06-D3 and ωB97M-V are self-consistent single points on those structures, at 510 eV (570 for ωB97M-V). D3 is the dftd3 library's, with zero damping for RPBE and Becke–Johnson damping for HSE06. The free adsorbate is in a box, at Γ. The DFT code's cutoffs are the middle of a smooth edge, and its single points have its search for lower electronic states. The slab's runs have no spin, and that with the adsorbate was tested for a magnetic state.", "slab": "The slab was cut from the bulk crystal, with 3 planes, of which the lowest is held. Its back is bare and relaxed. Its cell has 48 Mg and 48 O, and one adsorbate on one side, which is 0.71 per nm².", "search": "The learned potential PET-MAD with D3 and another learned potential proposed poses from 208 starts and 48 further moves. DFT took a few steps in 5 trials, and went on to relax 2. The search was for the whole molecule, and didn't look for its reactions, whose products may lie much lower. Starts were put in contact, so a barrier may lie between the gas and a structure here.", "known_errors": "Against 25 measured energies of small molecules on bare MgO, TiO₂ and ZnO, r²SCAN+rVV10 passed our check. It missed them by 0.12 eV on average (20% of their mean), always binding too strongly, and changes between like cases by 0.08 eV (23%). The other methods' errors in the energies were 9% in rev-vdW-DF2, 17% in RPBE-D3, 24% in HSE06-D3 and 19% in ωB97M-V. None of those adsorbates had Cl or Zr, so this case counts as unchecked. In 76 adsorptions of molecules on silicon and, less often, its oxide and nitride, mostly weak ones, the mean differences from our values corrected to CCSD(T) were 8% (0.05 eV) for r²SCAN+rVV10, 10% for rev-vdW-DF2, 12% for ωB97M-V, 15% for RPBE-D3 and 17% for HSE06-D3. In 70 random cases, two searches that were at least as thorough as this one differed by over 0.05 eV in five (by up to 1.2 eV, or about 50%), and in a sixth only one of them found a minimum with the molecule whole. So a lower structure is missed in a few per cent or more. In 25 cases, 1.3 to 2 times the area moved the energy by 0.02 eV on average (1%), and 0.19 at most. In 27 cases on nine crystalline faces, a slab half as thick again moved it by 0.01 eV on average (1%) and 0.08 at most, but on rutile TiO₂(110) the thickness moved it by up to 0.3 eV (12%).", "adsorption_energy_eV": {"r²SCAN+rVV10": -2.42, "rev-vdW-DF2": -2.01, "RPBE-D3": -2.18, "HSE06-D3": -2.95, "ωB97M-V": -2.56}, "agreement": "The 5 functionals agree on the sign. They span 0.94 eV, or 39% of r²SCAN+rVV10's value.", "in_r²SCAN+rVV10": {"geometry": {"about": "A bond here is a distance within 0.4 Å of the sum of two covalent radii, or 0.3 Å with H.", "binding": "Its Zr is bonded to 1 O of the surface; 4 of its Cl are each bonded to 1 Mg of the surface. Within the slab 1 Mg–O bond opened.", "bonds_to_the_surface": {"adsorbate Zr (which had bonds to 4 Cl) to surface O (which had bonds to 5 Mg)": {"ang": [1.92], "bond_index_ICOBI": [1.19]}, "adsorbate Cl (which had bonds to 1 Zr) to surface Mg (which had bonds to 5 O)": {"ang": [2.73, 2.73, 2.73, 2.73], "bond_index_ICOBI": [0.08, 0.08, 0.08, 0.08]}}, "height_of_its_lowest_Zr_over_the_outermost_Mg_and_O_ang": 2.45, "its_most_changed_bonds_free_and_adsorbed_ang": {"Zr–Cl": [[2.323, 2.446], [2.323, 2.446], [2.323, 2.446], [2.324, 2.446]]}, "largest_move_in_the_slab_but_for_H_ang": {"O": 0.52}, "shortest_distance_to_its_periodic_images_ang": 8.44}, "parts_of_the_energy_eV": {"straining_the_slab": 1.49, "straining_the_adsorbate": 2.32, "joining_the_two_in_those_shapes": -6.23}, "rVV10's_term_within_the_whole_eV": -0.48, "bader_charges_e": {"net_on_the_adsorbate's_atoms": -0.42, "at_its_closest_bonds_before_and_after": {"adsorbate Zr (which had bonds to 4 Cl)": [2.35, 2.43], "surface O (which had bonds to 5 Mg)": [-1.74, -1.46], "adsorbate Cl (which had bonds to 1 Zr)": [-0.59, -0.71], "surface Mg (which had bonds to 5 O)": [1.74, 1.75]}}, "dipole_of_the_free_adsorbate_debye": 0.01, "shift_of_the_vacuum_level_on_adsorption_eV": 0.96, "vibrations": {"about": "Harmonic and unscaled. The slab is fixed but for atoms bonded to the adsorbate (unless 6.5 or more times as heavy as their partner), so some modes are partly the slab's. The zero-point change is with all of it fixed. The adsorbed list has only modes with over 12% of their kinetic energy on the adsorbate, so it may lack the Zr–O and Mg–Cl stretching against the surface, in which mostly the slab's lighter atom moves. Modes against the surface are rough, and those under 100 cm⁻¹ aren't listed.", "free_per_cm": [425, 423, 422, 373, 105, 104, 104], "adsorbed_per_cm": [669, 393, 393, 360, 360, 340, 339, 323, 303, 288, 262, 262, 253, 160, 155, 127, 127, 103, 103], "change_of_zero_point_energy_on_adsorption_eV": 0.03}, "structure": {"about": "In Å, from the slab's nearest atom, with z along the outward normal.", "cell_ang": [[11.866, 0.0, 0.0], [0.0, 11.866, 0.0], [0.0, 0.0, 25.0]], "adsorbate": ["Zr 0.00 0.00 1.92", "Cl 1.71 -1.71 2.25", "Cl 1.71 1.71 2.25", "Cl -1.71 -1.71 2.25", "Cl -1.71 1.71 2.25"], "nearest_atoms_of_the_slab": ["O 0.00 0.00 0.00", "Mg -1.59 1.59 -0.47", "Mg -1.59 -1.59 -0.47", "Mg 1.59 1.59 -0.47", "Mg 1.60 -1.59 -0.47", "O 3.00 3.00 -0.56", "O -3.00 -3.00 -0.56", "O 3.00 -3.00 -0.56", "O -3.00 3.00 -0.56", "O -2.96 0.00 -0.54", "O 0.00 2.96 -0.54", "O 0.00 -2.96 -0.54", "O 2.96 0.00 -0.54", "Mg 0.00 0.00 -2.72"]}}, "orbital_levels_from_the_vacuum_eV": {"about": "A thin slab's edges differ from a thick crystal's, and may be those of either face. An empty level within 1.2 eV of the vacuum is left out.", "r²SCAN+rVV10": {"clean_slab_over_the_whole_zone": {"highest_filled": -5.45, "lowest_empty": -1.36}, "free_adsorbate": {"highest_filled": -8.67, "lowest_empty": -3.37}, "with_the_adsorbate_on_the_mesh": {"highest_filled": -6.38, "lowest_empty": -3.08, "shares_of_those_on_the_adsorbate": [0.0, 0.96]}}, "HSE06": {"clean_slab_over_the_whole_zone": {"highest_filled": -6.1, "lowest_empty": -1.22}, "free_adsorbate": {"highest_filled": -9.3, "lowest_empty": -3.11}, "with_the_adsorbate_on_the_mesh": {"highest_filled": -7.08, "lowest_empty": -2.74, "shares_of_those_on_the_adsorbate": [0.0, 0.96]}}}, "runs_below": "They are those on the slab with its adsorbate, and any that ran out of memory. The references' had like inputs, and are left out with their warnings. The first steps were stopped after six on purpose, which the DFT code can call a failure.", "run_times": ["relaxations with a learned potential, and not DFT (101 atoms): 15 s on one shared H100.", "search for poses with the learned potential PET-MAD-S 1.6.0 and D3 (101 atoms): 976 s on 16 vCPUs (AMD EPYC).", "r²SCAN+rVV10 first steps from several poses in the DFT code, 2 runs (101 atoms): 102 to 342 s each on 8 vCPUs (AMD EPYC).", "r²SCAN+rVV10 relaxation (101 atoms): 147 s on 8 vCPUs (AMD EPYC).", "r²SCAN+rVV10 forces at displaced structures, for vibrations, in the DFT code (101 atoms): 2,208 s on 8 vCPUs (AMD EPYC).", "r²SCAN+rVV10 single point (101 atoms): 319 s on 8 vCPUs (AMD EPYC).", "rev-vdW-DF2 and RPBE single points (101 atoms): 44 s on 8 vCPUs (AMD EPYC).", "HSE06 single point (101 atoms): 16 s on one H200.", "ωB97M-V single point (101 atoms): 20 s on one H200."]}